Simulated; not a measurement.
{"formula": "Zr2Ti2Co", "space_group": "C2/m", "property": "plasma frequency and Fermi velocity", "method": {"name": "r²SCAN", "program": "The DFT code and BoltzTraP2 26.3.1", "known_error": "In our tests on 28 metals, its plasma frequencies missed the measured ones by 13% in the median and were mostly too high, most of all in the magnets Fe and FeSn, at 1.7 and 2.6 times the measured."}, "notes": ["BoltzTraP2 interpolated the bands from 908 irreducible k-points. The sums over the Fermi surface are at 300 K, without spin–orbit coupling. The plasma frequency is Drude's, unscreened. All electrons are taken to have one mean free path λ, which isn't calculated. Correlations that make electrons heavier are left out.", "The remaining notes are on the crystal's structure and ground state.", "r²SCAN puts the magnetic metals Cr, Fe and Co too low in energy beside many of their compounds, so one that has been made can seem unstable, most of all where that element is among its competing phases."], "values": {"plasma_frequency_eV": 2.63, "rms_fermi_velocity_1e5_m_per_s": 1.96, "resistivity_times_mean_free_path_1e-16_ohm_m2": 15.1, "lowest_plasma_frequency_eV": 1.73, "highest_plasma_frequency_eV": 3.6, "resistivity_times_mean_free_path_along_best_axis_1e-16_ohm_m2": 8.72, "resistivity_times_mean_free_path_along_worst_axis_1e-16_ohm_m2": 29.6}, "structure": {"cell": {"a": 10.534, "b": 3.128, "c": 11.925, "beta": 111.53}, "sites": [["Zr", "4i", 0.002, 0, 0.183], ["Zr", "4i", 0.2161, 0, 0.6467], ["Ti", "4i", 0.3385, 0, 0.9511], ["Ti", "4i", 0.4575, 0, 0.5897], ["Co", "4i", 0.3004, 0, 0.1811]], "relaxed_in": "r²SCAN", "starting_structure": "a calculated one from the Alexandria database"}, "ground_state": {"method": "r²SCAN", "program": "dft", "energy_above_hull_meV_per_atom": 103, "magnetic_order": "none"}, "notes_on_the_results": {"notes": ["The plasma frequency is 3.60 eV along b, 2.19 at 18° from a and 1.73 at 18° from the normal to the ab plane, with a root mean square of 2.63. On their own k-mesh, these sums have 1.26 states per eV and atom at the Fermi level.", "The resistivity times λ is 8.72 × 10⁻¹⁶ Ω m² along b, 19.9 at 19° from a and 29.6 at 19° from the normal to the ab plane, with a harmonic mean of 15.1."]}, "run_times": {"this_property": ["r²SCAN single point with band energies, 5 runs (10 atoms, 324 k-points): from 14 s (bands at 124 k-points) to 34 s (bands at 908 k-points) on 16 vCPUs (AMD EPYC), summing to 2.1 min.", "BoltzTraP2, band interpolation and Boltzmann transport, 3 runs (10 atoms): from 2 s (9 bands, 124 irreducible k-points) to 7 s (10 bands, 908 irreducible k-points) on 4 vCPUs (AMD EPYC), summing to 12 s.", "Together these used 35 vCPU-minutes."]}}